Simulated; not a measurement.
{"material": "amorphous Ta₈₉Al₁₁ oxide", "family": "optical oxide films and glasses", "design": {"base": "Ta", "second": "Al", "second_percent": 11, "third": null, "third_percent": 0, "fourth": null, "fourth_percent": 0}, "nominal_atomic_percent": {"Al": 3.24, "O": 70.5, "Ta": 26.25}, "method": "One cell of this glass, which learned potentials quenched from the melt and DFT then relaxed. One cell's values scatter about the glass's. Springs kept the hot anions from pairing. So fast a quench leaves more disorder than a real glass has, and the composition may really crystallise or unmix. VASP then calculated the cells in r²SCAN+rVV10 at one k-point, without spin. A cell counts as relaxed if no force is over 0.15 eV/Å. A learned potential proposes how the ions follow a strain or a field, and directions in which it slides are pinned. That can leave one cell's modulus a fifth too high. The moduli are Voigt's averages, an upper bound. Neighbours are counted within 1.32 times the cation's usual distance to its three nearest anions, and their means are over the cations. The mean bond length averages each kind of bond's median. The formation energy is from the elements' crystals and molecules, whose runs had their own cutoff and k-meshes, with no correction. The electrons' responses are plain r²SCAN's. The spectrum is of independent electrons on a finer mesh, with the empty bands raised by HSE06's shift. Tauc's line is fitted where α is 30,000 to 200,000 per cm, and no gap is given where it ends well below the cells' lowest transitions. The index is at 633 nm, from ε∞ in a finite field, with that spectrum's dispersion.", "check_against_measurements": {"summary": "Against measurements on dense films and bulk glasses of oxides and oxynitrides, this method's mean error, and its root-mean-square error in a change, were: density 1% low and 5% (45 cases); Young's modulus 18% low and 21% (29 cases); index 1% high and 3% (34 cases); dielectric constant κ 3% low and 37% (76 cases); Tauc gap 13% low and 23% (31 cases, and 1 with no value). Over amorphous materials of all sorts, they were 1% high and 2% for 50 bond lengths, and 1% high and 13% for 53 coordination numbers. No formation energy or thermal conductivity was compared.", "properties": {"density": {"bar": "met", "least_change_taken_as_resolved": "12%"}, "Young's modulus": {"bar": "missed, with an error in a change of 21% (23% among films), against a bar of 11% and 64% for predicting no change", "least_change_taken_as_resolved": "26%"}, "refractive index": {"bar": "missed, with an error in a change of 4.1% among films, against a bar of 3.5% and 19% for predicting no change", "least_change_taken_as_resolved": "7%"}, "dielectric constant κ": {"bar": "missed, with an error in a change of 37% (45% among films), against a bar of 15% and 90% for predicting no change", "least_change_taken_as_resolved": "57%"}, "Tauc gap": {"bar": "missed, with an error in a change of 23%, against a bar of 9% and 39% for predicting no change", "least_change_taken_as_resolved": "26%"}, "mean bond length": {"bar": "missed, with an error in a change of 2.7% among films, against a bar of 2% and 22% for predicting no change", "least_change_taken_as_resolved": "4%"}, "mean coordination number": {"bar": "missed, with an error in a change of 13% (15% among films), against a bar of 10% and 69% for predicting no change", "least_change_taken_as_resolved": "17%"}}}, "atoms_in_the_cell": {"Al": 3, "O": 72, "Ta": 27}, "density_g_per_cm3": 7.259, "youngs_modulus_gpa": 108.651, "mean_coordination": 5.567, "mean_bond_length_angstrom": 1.943, "formation_energy_ev_per_atom": -3.036, "static_dielectric_constant": 17.527, "refractive_index": 2.071, "tauc_gap_ev": 4.728, "bulk_modulus_gpa": 76.789, "shear_modulus_gpa": 42.973, "electronic_dielectric_constant": 4.117, "hse06_gap_between_levels_at_gamma_ev": 4.86, "failures": [], "structure_from_the_learned_potential": {"cubic_cell_side_angstrom": 11.206, "positions_angstrom": {"Al": [[7.83, 8.348, 8.128], [1.389, 9.862, 1.283], [7.649, 2.069, 7.724]], "O": [[5.488, 5.674, 1.859], [8.705, 8.625, 9.665], [3.06, 10.126, 0.849], [8.003, 1.272, 1.184], [10.26, 7.441, 0.29], [10.198, 1.651, 10.81], [5.43, 2.925, 0.247], [2.481, 11.172, 6.191], [6.783, 10.543, 10.021], [6.57, 9.612, 1.878], [0.122, 7.311, 8.784], [1.907, 3.852, 4.623], [9.403, 5.811, 9.483], [6.407, 8.158, 4.893], [8.713, 9.787, 1.026], [4.436, 8.041, 6.895], [2.626, 7.324, 0.628], [6.999, 6.984, 7.165], [7.611, 7.295, 0.604], [0.894, 1.378, 8.511], [9.08, 5.715, 5.709], [10.529, 2.229, 2.039], [10.682, 3.674, 9.66], [4.43, 6.231, 4.362], [7.369, 9.84, 7.284], [5.177, 0.444, 0.414], [3.315, 10.957, 3.252], [1.098, 3.913, 1.982], [8.831, 8.17, 3.898], [1.812, 6.309, 3.011], [0.145, 10.004, 5.464], [9.06, 1.102, 8.173], [4.757, 5.244, 7.088], [0.743, 5.348, 11.024], [3.005, 2.91, 7.182], [7.351, 4.769, 0.002], [2.378, 5.807, 6.1], [7.139, 5.727, 4.334], [5.038, 8.865, 0.135], [1.955, 4.543, 8.898], [1.169, 1.183, 3.949], [6.404, 7.967, 9.31], [5.039, 11.074, 7.737], [0.23, 7.232, 5.513], [9.798, 4.628, 0.993], [5.28, 5.413, 9.622], [1.178, 9.108, 10.825], [4.804, 10.099, 5.5], [2.749, 8.876, 5.087], [11.147, 4.63, 7.159], [9.584, 10.975, 2.989], [0.451, 0.082, 1.245], [6.816, 1.424, 6.347], [1.131, 9.424, 2.947], [4.729, 3.675, 4.707], [5.584, 0.66, 2.856], [6.493, 3.318, 2.714], [3.42, 10.049, 9.17], [1.579, 2.672, 10.841], [10.253, 2.511, 4.986], [7.396, 10.627, 4.432], [10.828, 4.74, 4.231], [3.482, 4.713, 0.59], [3.693, 7.375, 9.282], [8.417, 3.506, 7.139], [10.184, 10.513, 10.557], [4.457, 8.672, 2.94], [10.733, 9.984, 8.29], [1.769, 8.869, 7.447], [3.774, 1.72, 9.534], [9.212, 8.157, 6.802], [6.509, 1.886, 9.047]], "Ta": [[5.221, 6.764, 8.191], [9.776, 4.045, 6.036], [5.466, 4.768, 0.14], [1.133, 5.817, 4.663], [3.506, 4.255, 6.03], [3.288, 8.696, 10.529], [6.298, 1.796, 1.573], [10.502, 0.537, 9.089], [3.402, 9.862, 7.09], [4.64, 10.359, 1.975], [7.036, 8.959, 11.09], [5.353, 0.554, 9.524], [1.805, 10.53, 4.317], [0.408, 2.825, 3.619], [8.005, 7.222, 5.422], [8.864, 5.922, 0.026], [4.495, 8.089, 4.701], [8.213, 9.718, 3.018], [11.123, 3.298, 0.413], [10.632, 8.554, 10.088], [0.018, 8.722, 6.73], [9.834, 0.309, 1.102], [6.453, 10.843, 6.084], [5.731, 4.893, 3.567], [0.179, 5.255, 8.994], [2.04, 5.648, 1.164], [2.246, 2.619, 9.048]]}}, "structure_relaxed_by_dft": {"cubic_cell_side_angstrom": 11.186, "positions_angstrom": {"Al": [[7.801, 8.325, 8.13], [1.382, 9.855, 1.293], [7.634, 2.084, 7.687]], "O": [[5.504, 5.745, 1.86], [8.672, 8.577, 9.674], [3.047, 10.109, 0.846], [7.997, 1.276, 1.146], [10.266, 7.428, 0.313], [10.205, 1.648, 10.771], [5.43, 2.892, 0.161], [2.481, 11.157, 6.177], [6.795, 10.526, 10.001], [6.562, 9.61, 1.869], [0.118, 7.306, 8.756], [1.891, 3.842, 4.617], [9.394, 5.803, 9.458], [6.394, 8.152, 4.903], [8.71, 9.76, 1.038], [4.421, 8.013, 6.881], [2.628, 7.301, 0.611], [6.981, 6.961, 7.171], [7.605, 7.287, 0.628], [0.896, 1.357, 8.493], [9.102, 5.724, 5.706], [10.505, 2.224, 2.027], [10.68, 3.675, 9.63], [4.417, 6.21, 4.365], [7.379, 9.826, 7.283], [5.16, 0.438, 0.405], [3.297, 10.926, 3.254], [1.089, 3.914, 1.981], [8.848, 8.14, 3.914], [1.813, 6.317, 3.019], [0.129, 10.001, 5.472], [9.053, 1.133, 8.118], [4.748, 5.212, 7.087], [0.765, 5.336, 10.992], [2.994, 2.885, 7.155], [7.356, 4.763, 0.005], [2.377, 5.796, 6.087], [7.14, 5.716, 4.346], [5.016, 8.854, 0.15], [1.984, 4.543, 8.877], [1.167, 1.164, 3.916], [6.368, 7.965, 9.304], [5.051, 11.048, 7.717], [0.231, 7.22, 5.525], [9.791, 4.618, 0.987], [5.257, 5.421, 9.656], [1.175, 9.103, 10.809], [4.79, 10.071, 5.485], [2.733, 8.863, 5.085], [11.138, 4.619, 7.142], [9.566, 10.968, 2.992], [0.446, 0.09, 1.248], [6.805, 1.427, 6.314], [1.113, 9.387, 2.945], [4.718, 3.657, 4.665], [5.572, 0.668, 2.838], [6.446, 3.35, 2.632], [3.42, 10.046, 9.15], [1.6, 2.67, 10.828], [10.251, 2.481, 4.999], [7.371, 10.6, 4.414], [10.785, 4.716, 4.205], [3.499, 4.667, 0.691], [3.668, 7.363, 9.254], [8.38, 3.543, 7.134], [10.148, 10.493, 10.534], [4.457, 8.65, 2.934], [10.688, 9.939, 8.295], [1.761, 8.868, 7.448], [3.767, 1.699, 9.495], [9.191, 8.137, 6.818], [6.51, 1.891, 9.015]], "Ta": [[5.193, 6.737, 8.187], [9.759, 4.035, 6.022], [5.47, 4.75, 0.179], [1.116, 5.798, 4.662], [3.5, 4.234, 5.998], [3.261, 8.688, 10.51], [6.281, 1.8, 1.534], [10.473, 0.543, 9.059], [3.404, 9.845, 7.078], [4.632, 10.342, 1.974], [7.009, 8.936, 11.081], [5.361, 0.556, 9.51], [1.779, 10.511, 4.316], [0.387, 2.809, 3.607], [7.995, 7.21, 5.424], [8.865, 5.921, 0.025], [4.476, 8.081, 4.702], [8.215, 9.683, 3.02], [11.118, 3.293, 0.397], [10.603, 8.552, 10.074], [0.008, 8.704, 6.737], [9.802, 0.304, 1.097], [6.446, 10.818, 6.078], [5.713, 4.918, 3.553], [0.21, 5.262, 8.977], [2.041, 5.631, 1.19], [2.246, 2.611, 9.018]]}}, "run_times": ["melt and quench on the learned potential PET-MAD-S 1.6 (with VASP's single points, to correct its pressure), 6 runs (101 to 102 atoms): 6,941 to 7,999 s each on 4 vCPUs (AMD EPYC).", "r²SCAN+rVV10 relaxation in VASP, 6 runs (101 to 102 atoms): 764 to 1,691 s each on 16 vCPUs (AMD EPYC, Intel Xeon).", "r²SCAN response to a field in VASP, 4 runs (101 to 102 atoms): 1,306 to 3,380 s each on 16 vCPUs (AMD EPYC, Intel Xeon).", "r²SCAN+rVV10 force constants in VASP, 4 runs (101 to 102 atoms): 680 to 914 s each on 16 vCPUs (AMD EPYC, Intel Xeon).", "r²SCAN+rVV10 elastic constants in VASP, 6 runs (101 to 102 atoms): 897 to 1,923 s each on 16 vCPUs (AMD EPYC, Intel Xeon).", "HSE06 levels in VASP, 4 runs (101 to 102 atoms): 359 to 439 s each on 16 vCPUs (AMD EPYC, Intel Xeon).", "r²SCAN optical spectrum in VASP, 4 runs (101 to 102 atoms): 506 to 879 s each on 16 vCPUs (AMD EPYC, Intel Xeon)."]}